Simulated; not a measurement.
{"material": "amorphous Al₅₇Si₂₃K₂₀ oxide", "nominal_atomic_percent": {"Al": 23.6, "K": 8.28, "O": 58.59, "Si": 9.52}, "how_its_cells_were_made": "The learned potential PET-MAD-S 1.6 cooled 6 melts of about 100 atoms (starting temperature 3900 to 4300 K) at 85 to 95 K/ps, with its pressure corrected to DFT's, to 45% of their starting temperature, and then to 300 K in a few ps. VASP, in r²SCAN+rVV10 without spin, then relaxed each glass's atoms and volume at 0 K. Springs kept the hot anions from pairing. So fast a quench leaves more disorder than a real glass has, and the composition may really crystallise or unmix.", "cell": "Number 2 of 6. One cell's values scatter about the glass's.", "atoms_in_the_cell": {"Al": 23, "K": 9, "O": 57, "Si": 9}, "structure": {"method": "A learned potential's quench, last relaxed in r²SCAN+rVV10 by our DFT code.", "cubic_cell_side_angstrom": 11.393, "positions_angstrom": {"Al": [[10.04, 2.94, 7.07], [7.32, 0.57, 10.6], [10.63, 3.5, 10.29], [0.77, 7.86, 7.39], [8.27, 7.91, 3.42], [7.47, 3.16, 11.13], [0.56, 1.44, 9.06], [7.22, 2.41, 8.09], [9.24, 11.34, 8.24], [8.89, 3.03, 4.44], [2.29, 0.39, 1.96], [8.42, 1.05, 2.11], [2.19, 8.55, 5.44], [3.84, 9.68, 3.3], [4.87, 3.13, 6.14], [8.15, 5.26, 9.28], [9.55, 6.26, 6.97], [2.68, 1.58, 7.13], [5.01, 0.08, 1.02], [11.32, 1.96, 1.14], [4.36, 0.67, 4.71], [6.0, 2.59, 3.11], [0.54, 10.94, 6.91]], "K": [[5.89, 10.53, 7.05], [0.96, 4.2, 5.09], [10.6, 10.41, 0.02], [0.08, 0.66, 4.1], [3.2, 8.5, 11.06], [5.1, 6.65, 4.36], [7.37, 8.67, 11.26], [3.64, 2.6, 10.94], [3.21, 5.42, 8.19]], "O": [[7.73, 3.91, 5.36], [1.85, 7.03, 6.31], [10.22, 7.38, 11.03], [3.23, 11.38, 3.48], [1.02, 10.55, 2.05], [1.45, 1.9, 1.92], [0.61, 7.39, 9.05], [6.99, 6.28, 10.0], [9.07, 8.51, 4.82], [3.78, 8.89, 4.85], [1.06, 8.78, 4.11], [7.93, 1.65, 0.53], [10.43, 7.85, 6.82], [3.2, 3.2, 6.67], [0.42, 8.1, 1.52], [5.21, 10.08, 2.2], [10.74, 10.36, 5.81], [8.78, 1.64, 7.74], [5.97, 4.32, 2.81], [8.53, 11.04, 9.8], [8.84, 3.92, 10.21], [6.87, 2.05, 9.75], [11.05, 11.34, 8.46], [3.33, 0.08, 0.63], [7.51, 4.21, 7.97], [6.74, 8.72, 3.62], [10.46, 5.92, 1.85], [5.5, 4.83, 6.28], [1.51, 9.44, 6.97], [5.43, 1.55, 1.85], [3.77, 0.49, 6.3], [8.2, 4.47, 1.36], [9.95, 3.9, 3.35], [2.27, 1.47, 8.86], [5.84, 11.09, 4.45], [6.01, 10.98, 11.09], [4.35, 6.21, 10.51], [5.92, 2.12, 7.07], [9.53, 6.29, 8.81], [0.04, 5.08, 10.21], [10.57, 3.55, 0.81], [7.77, 2.15, 3.35], [10.22, 4.71, 6.71], [9.16, 8.23, 1.91], [10.13, 0.99, 1.92], [6.02, 4.13, 11.12], [2.86, 8.71, 2.22], [10.04, 2.28, 5.47], [11.0, 2.87, 8.56], [7.75, 10.88, 2.45], [1.11, 1.1, 6.5], [8.7, 9.95, 7.22], [6.25, 6.33, 1.09], [7.84, 6.32, 6.58], [7.75, 6.24, 3.28], [4.91, 2.37, 4.49], [0.02, 1.81, 10.74]], "Si": [[10.87, 6.51, 9.8], [7.0, 5.36, 2.17], [9.78, 4.47, 1.89], [5.77, 5.74, 10.98], [7.11, 4.88, 6.45], [10.38, 7.41, 1.27], [9.65, 9.22, 6.11], [1.3, 9.03, 2.54], [6.51, 10.25, 3.24]]}}, "density": {"method": "The volume that VASP's r²SCAN+rVV10 gave after the learned potential's quench.", "known_error": "It was 4% from the measured density (root mean square) in 45 oxide glasses and dense films.", "g_per_cm3": 2.4}, "thermal_conductivity": {"method": "Calculated by the harmonic theory of Allen and Feldman, in r²SCAN+rVV10 without spin, by our plane-wave PAW DFT code. That relaxed the cell's atoms again at its volume, to 0.003 eV/Å, and found its force constants by perturbation theory, at 500 eV and Γ. They were interpolated to 4×4×4 wavevectors, with the long-ranged forces of the Born charges. A mode's diffusivity sums its couplings to the others by the heat flux, and we gave that sum's delta function a Gaussian's standard deviation of 1.4 meV, which is four spacings of the lower half of the modes. The modes have Bose–Einstein statistics, and the structure is frozen at every temperature. Anharmonicity, the long free paths of sound waves, any electrons' heat and a film's interfaces are left out.", "known_error": "It usually reads low, and it failed its check on films. For about 55 bulk oxide glasses at room temperature, it gave a median 0.8 of the measured value, and 0.65 to 1.1 for eight in ten. About a quarter of those were measured as diffusivities, which we multiplied by our own heat capacities. For 19 oxide and nitride films the median was 0.8 too, but that range was 0.5 to 1.6, and it predicted the changes between one laboratory's films no better than assuming none. In–Zn and In–Ga–Zn oxides read 0.45 to 0.75, and no oxide of Hf or Zr could be checked. Other temperatures are nearly unchecked, and the cold values can be much lower still, as Si₃N₄'s was at 100 K.", "at_300_k_w_per_m_k": 0.807, "along_x_y_and_z_at_300_k_w_per_m_k": [0.743, 0.766, 0.911], "by_temperature_w_per_m_k": {"100 K": 0.394, "150 K": 0.555, "200 K": 0.668, "250 K": 0.748, "300 K": 0.807, "400 K": 0.884, "500 K": 0.929, "600 K": 0.957}}, "dielectric_response": {"method": "Perturbation theory in r²SCAN+rVV10 by our DFT code, on a shifted 2×2×2 mesh, with the ions' part from the harmonic modes at Γ. One soft mode can dominate that part in a cell.", "known_error": "These weren't themselves checked against measurements. In 356 oxide cells both constants were a median 2% above those of a method in VASP, whose static constant erred by about 25% against measured oxides. That one was 1.6 to 1.8 times too high for five of nine films with much La or Zr, and only 0.4 to 0.6 of the four highest measured constants, those of Nb₂O₅, SrTa₂O₆, LaLuO₃ and a bismuth borate.", "electronic_dielectric_constant": 2.29, "static_dielectric_constant": 7.92, "mean_born_charges_e": {"Al": 2.49, "K": 1.18, "O": -1.66, "Si": 2.97}}, "run_times": ["r²SCAN+rVV10 relaxation, perturbation theory with a field and Allen–Feldman sums in our DFT code (98 atoms): 402 s on 16 vCPUs (AMD EPYC)."]}